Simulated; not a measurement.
{"formula": "W5SiB2", "space_group": "I4/mcm", "property": "plasma frequency and Fermi velocity", "method": {"name": "r²SCAN", "program": "The DFT code and BoltzTraP2 26.3.1", "known_error": "In our tests on 28 metals, its plasma frequencies missed the measured ones by 13% in the median and were mostly too high, most of all in the magnets Fe and FeSn, at 1.7 and 2.6 times the measured."}, "notes": ["BoltzTraP2 interpolated the bands from 1590 irreducible k-points. The sums over the Fermi surface are at 300 K, without spin–orbit coupling. The plasma frequency is Drude's, unscreened. All electrons are taken to have one mean free path λ, which isn't calculated. Correlations that make electrons heavier are left out."], "values": {"plasma_frequency_eV": 5.02, "rms_fermi_velocity_1e5_m_per_s": 4.99, "resistivity_times_mean_free_path_1e-16_ohm_m2": 10.4, "lowest_plasma_frequency_eV": 4.92, "highest_plasma_frequency_eV": 5.21, "resistivity_times_mean_free_path_along_best_axis_1e-16_ohm_m2": 9.58, "resistivity_times_mean_free_path_along_worst_axis_1e-16_ohm_m2": 10.9}, "structure": {"cell": {"a": 6.052, "c": 11.012}, "sites": [["W", "4c", 0, 0, 0], ["W", "16l", 0.1617, 0.6617, 0.1405], ["Si", "4a", 0, 0, 0.25], ["B", "8h", 0.3741, 0.8741, 0]], "relaxed_in": "r²SCAN", "starting_structure": "a calculated one from the Alexandria database"}, "ground_state": {"method": "r²SCAN", "program": "dft", "energy_above_hull_meV_per_atom": 0, "magnetic_order": "none"}, "notes_on_the_results": {"notes": ["The plasma frequency is 4.92 eV in the ab plane and 5.21 along c, with a root mean square of 5.02. On their own k-mesh, these sums have 0.49 states per eV and atom at the Fermi level.", "The resistivity times λ is 10.9 × 10⁻¹⁶ Ω m² in the ab plane and 9.58 along c, with a harmonic mean of 10.4."]}, "run_times": {"this_property": ["r²SCAN single point with band energies, 10 runs (16 atoms, 245 k-points): from 9 s (bands at 105 k-points) to 41 s (bands at 657 k-points) on 16 vCPUs, summing to 4.1 min.", "BoltzTraP2, band interpolation and Boltzmann transport, 5 runs (16 atoms): from 5 s (10 bands, 50 irreducible k-points) to 27 s (11 bands, 1,590 irreducible k-points) on 4 vCPUs (AMD EPYC), summing to 59 s.", "Together these used 69 vCPU-minutes."]}}